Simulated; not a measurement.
{"formula": "C16H9N3O2", "space_group": "Cc", "property": "spin–orbit splittings at the band edges", "method": {"name": "r²SCAN with spin–orbit coupling", "program": "dft", "known_error": "In our tests on 11 semiconductors with no atom heavier than tellurium, r²SCAN's split-off energies were typically 5% under the measured ones (in Carrier and Wei, arXiv:cond-mat/0403409), while its gaps are usually too narrow, and its spin splittings have had only one test against measurement (Sakano et al., arXiv:1205.3005)."}, "notes": ["The bands, and so the gap, were made self-consistent with spin–orbit coupling, with no atom moved.", "Coordinates of k are in the reciprocal axes of the conventional cell.", "The remaining notes are on the crystal's structure and ground state.", "In a crystal of molecules, the gap in r²SCAN+rVV10 was typically 35 to 45% narrower than by G₀W₀ in our tests."], "structure": {"cell": {"a": 23.743, "b": 6.19, "c": 8.066, "beta": 94.73}, "sites": [["C", "4a", 0, 0.0816, 0], ["C", "4a", 0.0196, 0.3989, 0.8366], ["C", "4a", 0.037, 0.2381, 0.9496], ["C", "4a", 0.1437, 0.2505, 0.9539], ["C", "4a", 0.1579, 0.2652, 0.7803], ["C", "4a", 0.1834, 0.2359, 0.0886], ["C", "4a", 0.2199, 0.2592, 0.7626], ["C", "4a", 0.2382, 0.2656, 0.6027], ["C", "4a", 0.2443, 0.2379, 0.0742], ["C", "4a", 0.2603, 0.2458, 0.9005], ["C", "4a", 0.2955, 0.2632, 0.5799], ["C", "4a", 0.3176, 0.2404, 0.8754], ["C", "4a", 0.3352, 0.2517, 0.7161], ["C", "4a", 0.4258, 0.2545, 0.3189], ["C", "4a", 0.4441, 0.4124, 0.4341], ["C", "4a", 0.4638, 0.1002, 0.27], ["H", "4a", 0.0152, 0.0422, 0.5875], ["H", "4a", 0.0491, 0.4782, 0.3031], ["H", "4a", 0.207, 0.2707, 0.4963], ["H", "4a", 0.3085, 0.2686, 0.4546], ["H", "4a", 0.3475, 0.2263, 0.9839], ["H", "4a", 0.3799, 0.2511, 0.6978], ["H", "4a", 0.382, 0.2517, 0.2682], ["H", "4a", 0.4148, 0.4673, 0.973], ["H", "4a", 0.4503, 0.0227, 0.6795], ["O", "4a", 0.1228, 0.2799, 0.6615], ["O", "4a", 0.279, 0.2332, 0.1946], ["N", "4a", 0.0936, 0.2354, 0.0221], ["N", "4a", 0.1027, 0.2133, 0.1897], ["N", "4a", 0.1568, 0.2147, 0.2295]], "relaxed_in": "r²SCAN+rVV10", "starting_structure": "a measured one from the Crystallography Open Database"}, "values": {"r²SCAN_gap_without_the_coupling_eV": 2.25, "r²SCAN_gap_with_the_coupling_eV": 2.25, "valence_top_at": "near k = (0.92, 0, 0.1)", "conduction_bottom_at": "Γ", "valence_spin_splitting_meV": 0, "conduction_spin_splitting_meV": 0, "conduction_spin_splitting_coefficient_α_eV_Å": "under 0.05"}, "ground_state": {"method": "r²SCAN+rVV10", "program": "dft", "energy_above_hull_meV_per_atom": 298, "magnetic_order": "none"}, "notes_on_the_results": {"notes": ["Without the coupling, neither edge is a threefold level that lies clear of the other bands, so no split-off energy is given.", "Spins at the valence edge: the band's two branches lie within 1 meV of each other. The edge lies 0.083 Å⁻¹ from the zone-boundary point k = (1, 0, 0), where time reversal makes them meet, and 2.6 meV higher than the band there. That is more than the splitting, so the edge has been moved by something else, and no linear coefficient describes it.", "Spins at the conduction edge: the band's two branches lie within 1 meV of each other. Near Γ they have no splitting that is linear in k, or one with a coefficient under 0.05 eV Å.", "The remaining notes are on the crystal's structure and ground state.", "Its volume ends 7% smaller than in the measured structure from which it began. The calculation leaves out thermal and zero-point expansion."]}, "run_times": {"this_property": ["r²SCAN single point, 2 runs (60 atoms): 11 s (25 k-points) and 17 s (72 k-points) on 16 vCPUs (AMD EPYC).", "r²SCAN single point with band energies, 3 runs (60 atoms, 25 k-points): from 12 s (bands at 10 k-points) to 30 s (bands at 47 k-points) on 16 vCPUs (AMD EPYC), summing to 57 s.", "r²SCAN+SOC single point with band energies (60 atoms, 25 k-points, with a search for the band edges over many further k-points): 1.8 min on 16 vCPUs (AMD EPYC).", "Together these used 52 vCPU-minutes."]}}